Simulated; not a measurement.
{"formula": "BP", "crystal": "BP", "space_group": "F-43m", "property": "how much a point defect lowers the lattice thermal conductivity", "of": {"defect": "Al between the atoms", "charge": 2, "unpaired_electrons": 1, "masses_amu": {"Al": 27.0}, "1e20_per_cm3_as_percent_of_the_atoms": 0.12}, "series": ["Defects between the atoms in BP, at a charge of +2, as scatterers of heat", "Al between the atoms in BP, at each charge, as a scatterer of heat", "Al between the atoms in different crystals, at a charge of +2, as a scatterer of heat"], "method": {"programs": "VASP 6.6.1 for the forces, phono3py 4.13 for three-phonon scattering and the Boltzmann equation, FourPhonon 1.3 for four-phonon scattering, and our own scripts for the sum over the three lowest branches, isotope scattering (by Tamura's formula), relaxations, force constants and T-matrix", "steps": ["The defect's spin and starting structure were taken from a separate search of ours in VASP, among several structures.", "It was relaxed in r²SCAN in supercells of 64 and 216 sites, and from r²SCAN's structure in HSE06 and in PBEsol in 64, each at that method's own lattice constants, in a uniform background charge, with its spin held. Since one k-point can distort a defect in the small supercell, r²SCAN relaxed it there with 4 symmetric ones, and the force that one alone then leaves was taken out of the other two methods' relaxations. Its distances and stretching constants are given for the large supercell in r²SCAN, and for the small one in the other two. ", "In each of those, force constants were calculated for the guest and its first neighbours, and for any far-moved or spin-bearing atoms and their neighbours, by moves of ±0.02 Å, with symmetry used for equivalent atoms. HSE06 and PBEsol take the change from the small supercell to the large one from r²SCAN. Further out, to about 9 Å, the change in the force constants comes from the defect's strain and the pure crystal's third-order constants.", "Each phonon's rate of scattering is the T-matrix's, which holds to all orders for one defect in an endless crystal (after Mingo and others, 2010). It's averaged over the defect's orientations, multiplied by the concentration, and added to the phonon's other rates. A rate that is given for a frequency is a weighted mean over the phonons within about 12% of it, each scaled to it as the fourth power (or within about 20% and as the square, for the pure crystal's). So near a sharp resonance it can be far from the rate at that very frequency. Mass and bonds interfere, so their separate parts don't add up to the whole. A resonance here is a frequency at which one scattering channel's phase shift rises through an odd multiple of π/2, where that channel scatters as strongly as it can. It may be sharp or very broad, and is counted only if the shift goes on by at least 0.1π before it falls back. The shifts are found with the crystal's spectrum smoothed over about 0.2% of its highest frequency, so a resonance that needs a sharper feature of that spectrum, such as a flat band's edge, isn't counted. In 200 tests on coarser grids of frequencies and wavevectors, 96% gave the same result within 3%. In the others the lowest resonance moved by up to 60%, or was found on only one grid.", "The pure crystal was relaxed in each method, at 0 K and with no thermal expansion. HSE06's was relaxed in r²SCAN with the hybrid's change in the forces and stress added, as found in a supercell of 64 atoms.", "Its harmonic force constants come from moving each atom by ±0.02 Å, in r²SCAN in a supercell of 216 atoms. HSE06's and PBEsol's are those, plus the method's own difference from r²SCAN in 64 atoms. Each supercell has one k-point, away from Γ, and a cutoff of 420 eV. The dipoles' long-range part has VASP's Born charges in PBEsol, and the electronic permittivity in r²SCAN from our DFT code.", "Its third- and fourth-order constants were fitted to the forces in small, randomly shaken supercells, in r²SCAN and in PBEsol. HSE06 has no fit of its own. It takes r²SCAN's, with the third order multiplied by 1.04, the ratio of the two methods' cubic forces in one shaken supercell.", "The conductivity is the lattice's alone, with three-phonon, four-phonon and natural isotope scattering, and is a mean over directions unless one is named. Relaxation times were summed over a mesh of 29,791 wavevectors, except in the three lowest branches, which our own script summed over 6,000 distinct ones that crowd towards Γ. There the three- and four-phonon rates are interpolated, with the three-phonon ones near Γ calculated on meshes two and four times as fine. For longer waves than were calculated, both are taken to fall as the square of the frequency. What the full solution of the Boltzmann equation adds to the relaxation times' result was taken from a mesh of 9,261 wavevectors, and the tunnelling between branches was added."], "known_error": "This method missed our pass mark against measurements at 300 K. For 11 impurities that give few free carriers, r²SCAN's added thermal resistivity is typically off by a factor of 1.6, either way, where the mark was 1.5. The worst three are off by 2.5 to 3, and the conductivity itself typically by 22%. Of 21 pairs of their samples that differ clearly, 15 are in the right order. A twelfth impurity gave no result. No interstitial is in that check. It's much worse for dopants that give free carriers. For five in Si, 3C-SiC and GaN, the measured added resistivity is typically four times r²SCAN's, and can be far more, probably because the carriers' own scattering is left out. So these values aren't those of a crystal with that many free carriers. The change in the force constants is cut off beyond the nearest atoms, in every method alike. Against r²SCAN's own forces for a frozen sound wave, on ten dopants, that put the bonds' part of the scattering off by about 10% in the middle of the acoustic band, and by a typical factor of 1.5 (2.7 at worst) at the lowest frequencies tested, either way. Against published calculations of 12 defects, r²SCAN's added resistivity is within 40% for nine. For three shallow dopants it's about two to four times smaller than theirs, which we haven't explained."}, "results": {"r²SCAN": {"mean_conductivity_at_300_K_without_free_carriers_W_per_m_K": {"pure": 452, "1e17 per cm³": 450, "1e18 per cm³": 441, "1e19 per cm³": 374, "1e20 per cm³": 204, "1e21 per cm³": 82.6}, "defects_per_cm3_that_lower_it_by": {"a tenth": 5e+18, "half": 7.5e+19}, "with_1e20_defects_per_cm3": {"fall_at_300_K_percent": 55, "added_thermal_resistivity_at_300_K_m_K_per_kW": 2.7, "conductivity_at_300_K_with_part_of_the_scattering_W_per_m_K": {"the change of the bonds alone, as if the guest had no mass": 258}, "other_conductivities_W_per_m_K": {"at 200 K": {"pure": 903, "with_defects": 344}, "at 400 K": {"pure": 297, "with_defects": 153}, "at 600 K": {"pure": 177, "with_defects": 108}, "with boundaries that limit free paths to 20 nm, at 300 K": {"pure": 34.1, "with_defects": 25.3}, "with boundaries that limit free paths to 100 nm, at 300 K": {"pure": 105, "with_defects": 55.6}, "with boundaries that limit free paths to 1000 nm, at 300 K": {"pure": 272, "with_defects": 112}}, "below_which_half_of_the_heat_is_carried_by_relaxation_times_at_300_K": {"frequency_THz": {"pure": 5.7}, "free_path_nm": {"pure": 540}}, "mean_scattering_rates_of_phonons_at_300_K_per_ns": {"1.5 THz": {"by_the_defects": 0.056, "by_their_bonds_alone": 0.028, "in_the_pure_crystal": 2.3}, "2 THz": {"by_the_defects": 0.19, "by_their_bonds_alone": 0.091, "in_the_pure_crystal": 4.8}, "3 THz": {"by_the_defects": 1.1, "by_their_bonds_alone": 0.53, "in_the_pure_crystal": 7.2}, "4 THz": {"by_the_defects": 4.9, "by_their_bonds_alone": 2.0, "in_the_pure_crystal": 6.8}, "6 THz": {"by_the_defects": 70, "by_their_bonds_alone": 18, "in_the_pure_crystal": 15}, "8 THz": {"by_the_defects": 130, "by_their_bonds_alone": 76, "in_the_pure_crystal": 36}}}, "lowest_resonance": {"frequency_THz": 9.1}, "the_guest's_neighbours": [{"to": "4 B", "distance_Å": 2.05, "stretching_constant_eV_per_Å2": 8.8}, {"to": "6 P", "distance_Å": 2.39, "stretching_constant_eV_per_Å2": 6.3}], "principal_stiffnesses_against_moving_that_atom_alone_eV_per_Å2": {"Al": [19.4, 19.4, 19.4]}}, "HSE06": {"mean_conductivity_at_300_K_without_free_carriers_W_per_m_K": {"pure": 513, "1e17 per cm³": 512, "1e18 per cm³": 499, "1e19 per cm³": 414, "1e20 per cm³": 219, "1e21 per cm³": 89.7}, "defects_per_cm3_that_lower_it_by": {"a tenth": 4.2e+18, "half": 6.4e+19}, "with_1e20_defects_per_cm3": {"fall_at_300_K_percent": 57, "added_thermal_resistivity_at_300_K_m_K_per_kW": 2.6, "conductivity_at_300_K_with_part_of_the_scattering_W_per_m_K": {"the change of the bonds alone, as if the guest had no mass": 277}, "other_conductivities_W_per_m_K": {"at 200 K": {"pure": 1010, "with_defects": 372}, "at 400 K": {"pure": 339, "with_defects": 164}, "at 600 K": {"pure": 202, "with_defects": 116}, "with boundaries that limit free paths to 20 nm, at 300 K": {"pure": 35.3, "with_defects": 26.1}, "with boundaries that limit free paths to 100 nm, at 300 K": {"pure": 112, "with_defects": 57.8}, "with boundaries that limit free paths to 1000 nm, at 300 K": {"pure": 305, "with_defects": 118}}, "below_which_half_of_the_heat_is_carried_by_relaxation_times_at_300_K": {"frequency_THz": {"pure": 5.9}, "free_path_nm": {"pure": 550}}, "mean_scattering_rates_of_phonons_at_300_K_per_ns": {"1.5 THz": {"by_the_defects": 0.054, "by_their_bonds_alone": 0.026, "in_the_pure_crystal": 2.2}, "2 THz": {"by_the_defects": 0.18, "by_their_bonds_alone": 0.087, "in_the_pure_crystal": 4.2}, "3 THz": {"by_the_defects": 1.1, "by_their_bonds_alone": 0.51, "in_the_pure_crystal": 6.2}, "4 THz": {"by_the_defects": 4.7, "by_their_bonds_alone": 2.0, "in_the_pure_crystal": 6.6}, "6 THz": {"by_the_defects": 67, "by_their_bonds_alone": 18, "in_the_pure_crystal": 12}, "8 THz": {"by_the_defects": 130, "by_their_bonds_alone": 76, "in_the_pure_crystal": 32}}}, "lowest_resonance": {"frequency_THz": 9.3}, "the_guest's_neighbours": [{"to": "4 B", "distance_Å": 2.04, "stretching_constant_eV_per_Å2": 8.9}, {"to": "6 P", "distance_Å": 2.38, "stretching_constant_eV_per_Å2": 6.7}], "principal_stiffnesses_against_moving_that_atom_alone_eV_per_Å2": {"Al": [19.6, 19.6, 19.6]}}, "PBEsol": {"mean_conductivity_at_300_K_without_free_carriers_W_per_m_K": {"pure": 475, "1e17 per cm³": 474, "1e18 per cm³": 462, "1e19 per cm³": 386, "1e20 per cm³": 205, "1e21 per cm³": 84.0}, "defects_per_cm3_that_lower_it_by": {"a tenth": 4.4e+18, "half": 6.6e+19}, "with_1e20_defects_per_cm3": {"fall_at_300_K_percent": 57, "added_thermal_resistivity_at_300_K_m_K_per_kW": 2.8, "conductivity_at_300_K_with_part_of_the_scattering_W_per_m_K": {"the change of the bonds alone, as if the guest had no mass": 260}, "other_conductivities_W_per_m_K": {"at 200 K": {"pure": 938, "with_defects": 349}, "at 400 K": {"pure": 314, "with_defects": 154}, "at 600 K": {"pure": 187, "with_defects": 108}, "with boundaries that limit free paths to 20 nm, at 300 K": {"pure": 33.5, "with_defects": 24.7}, "with boundaries that limit free paths to 100 nm, at 300 K": {"pure": 104, "with_defects": 54.1}, "with boundaries that limit free paths to 1000 nm, at 300 K": {"pure": 280, "with_defects": 110}}, "below_which_half_of_the_heat_is_carried_by_relaxation_times_at_300_K": {"frequency_THz": {"pure": 5.5}, "free_path_nm": {"pure": 600}}, "mean_scattering_rates_of_phonons_at_300_K_per_ns": {"1.5 THz": {"by_the_defects": 0.062, "by_their_bonds_alone": 0.03, "in_the_pure_crystal": 2.5}, "2 THz": {"by_the_defects": 0.21, "by_their_bonds_alone": 0.1, "in_the_pure_crystal": 4.5}, "3 THz": {"by_the_defects": 1.3, "by_their_bonds_alone": 0.6, "in_the_pure_crystal": 5.9}, "4 THz": {"by_the_defects": 5.9, "by_their_bonds_alone": 2.4, "in_the_pure_crystal": 6.4}, "6 THz": {"by_the_defects": 89, "by_their_bonds_alone": 25, "in_the_pure_crystal": 13}, "8 THz": {"by_the_defects": 130, "by_their_bonds_alone": 87, "in_the_pure_crystal": 41}}}, "lowest_resonance": {"frequency_THz": 9.0}, "the_guest's_neighbours": [{"to": "4 B", "distance_Å": 2.05, "stretching_constant_eV_per_Å2": 8.7}, {"to": "6 P", "distance_Å": 2.38, "stretching_constant_eV_per_Å2": 6.5}], "principal_stiffnesses_against_moving_that_atom_alone_eV_per_Å2": {"Al": [19.3, 19.3, 19.3]}}}, "agreement": "At 300 K, 1e20 of these defects per cm³ lower the mean conductivity by 55% in r²SCAN, 57% in HSE06 and 57% in PBEsol. So the methods agree closely on the added resistivity, whose largest value is 1.06 times the smallest. The lowest resonance is at 9.1 THz in r²SCAN, 9.3 THz in HSE06 and 9.0 THz in PBEsol.", "structure": {"host": {"cell_in_Å": {"r²SCAN": {"a": 4.532}, "HSE06": {"a": 4.516}, "PBEsol": {"a": 4.521}}, "sites_in_r²SCAN": [["B", "4a", 0.0, 0.0, 0.0], ["P", "4c", 0.25, 0.25, 0.25]], "starting_structure": "a measured one from the Crystallography Open Database"}, "the_guest's_place_in_r²SCAN_as_fractions_of_the_cell": [0.25, 0.25, 0.75], "nearby_atoms_in_r²SCAN_in_Å_from_the_guest_with_x_along_a_and_y_in_the_plane_of_a_and_b": [["Al", 0.0, 0.0, 0.0], ["B", -1.18, -1.18, 1.18], ["B", 1.18, 1.18, 1.18], ["B", -1.18, 1.18, -1.18], ["B", 1.18, -1.18, -1.18], ["P", 0.0, 0.0, 2.39], ["P", -2.39, 0.0, 0.0], ["P", 0.0, 2.39, 0.0], ["P", 0.0, -2.39, 0.0], ["P", 2.39, 0.0, 0.0], ["P", 0.0, 0.0, -2.39]]}, "notes": {"on all the methods": ["These values are for this defect alone, spread at random, with no clusters or precipitates. The higher concentrations may be far more than the crystal can dissolve.", "A charged defect comes with free carriers or with other defects that balance its charge, and their own scattering is left out, as is any heat that carriers conduct. For a shallow dopant, the free carriers can scatter more than the dopant does.", "Scattering by the defect's spin, or by its hopping between equivalent distortions, is left out.", "Spin–orbit coupling is left out.", "In r²SCAN, the added resistivity at 1e20 per cm³ changes by 0.15% without the finest mesh of wavevectors, by relaxation times.", "In the small supercell, one k-point leaves a force of up to 0.24 eV/Å in r²SCAN on the structure that was relaxed with several. So the defect feels its periodic images strongly there, and the other methods' differences from r²SCAN are less sure.", "The pure crystal's own force constants and scattering rates were calculated once beforehand, in 77 core-hours, which the runs below leave out.", "VASP prints its BRMIX warning once in a charged cell's first, rough run, since that starts from neutral atoms' density. That one is harmless."], "on r²SCAN": ["Force constants that should be equal differ from their mean by up to 0.85 eV/Å², or 3.9% of a host atom's stiffness, so they are rough.", "Its highest filled level lies only 0.18 eV below the lowest empty one of that spin. The force constants are sensitive to that gap, and phonons may also scatter by exciting the electrons, which is left out.", "Left free, it lost some of the symmetry of r²SCAN's structure in the small supercell, but gained only 16 meV by that. The single k-point lacks that symmetry too and is the likely cause, so it was relaxed again with the symmetry held, and that is the structure used."], "on HSE06": ["Force constants that should be equal differ from their mean by up to 0.69 eV/Å², or 3.1% of a host atom's stiffness, so they are rough."], "on PBEsol": ["Its highest filled level lies only 0.25 eV below the lowest empty one of that spin. The force constants are sensitive to that gap, and phonons may also scatter by exciting the electrons, which is left out."]}, "run_times": ["r²SCAN relaxation in VASP, 3 runs (65 to 217 atoms): 247 to 830 s each on 32 vCPUs (AMD EPYC, Intel Xeon).", "r²SCAN relaxation in VASP (65 atoms): 58 s on 16 vCPUs (AMD EPYC).", "r²SCAN force constants in VASP, 2 runs (65 atoms): 646 to 986 s each on 16 vCPUs (AMD EPYC, Intel Xeon).", "the change in the force constants, and the supercell's stability, 8 runs: 2 to 3 s each on 4 vCPUs (AMD EPYC).", "r²SCAN force constants in VASP, 11 runs (217 atoms): 922 to 1,590 s each on 32 vCPUs (AMD EPYC, Intel Xeon).", "the T-matrix, and the Boltzmann equation in phono3py, 3 runs: 266 to 401 s each on 16 vCPUs (AMD EPYC, Intel Xeon).", "the scattering's phase shifts, for any resonances, 3 runs: 90 to 96 s each on 16 vCPUs (AMD EPYC).", "HSE06 relaxation in VASP (65 atoms): 244 s on 16 vCPUs (AMD EPYC).", "HSE06 single point, with the orbitals' phases, in VASP (65 atoms): 139 s on 16 vCPUs (Intel Xeon).", "HSE06 force constants in VASP, 4 runs (65 atoms): 1,708 to 2,013 s each on 16 vCPUs (AMD EPYC, Intel Xeon).", "PBEsol relaxation in VASP (65 atoms): 67 s on 16 vCPUs (AMD EPYC).", "PBEsol force constants in VASP, 2 runs (65 atoms): 295 to 690 s each on 16 vCPUs (AMD EPYC)."]}